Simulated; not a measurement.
{"formula": "Ti4Ga2CN", "space_group": "P-3m1", "property": "relaxed structure and formation energy", "method": {"name": "r²SCAN", "program": "dft", "known_error": "On alloys and other crystals with few anions or none in our tests, it missed measured formation enthalpies by 0.05 eV per atom and volumes by 1.5% on average. Its competing phases and elements may have used any of our builds. Put on one zero, their energies agreed within 0.13 meV per atom in nine of ten, but about one magnetic run in fifty ended in another state."}, "notes": ["A learned potential took the relaxation's first steps, and DFT finished it. No distortion of lower symmetry was looked for, except any that an order of spins or orbitals brings, so the crystal may be unstable against one.", "The hull is built from a list of measured and predicted phases of these elements, in the same method. Most of those were relaxed by a learned potential and then loosely by DFT, which in a few left the potential's cell as it was.", "In our tests the cohesive energies of 22 transition metals missed by 0.4 eV per atom on average, and a compound carries its elements' errors in proportion.", "The states at the Fermi level are averaged over about 0.1 eV.", "A label such as Ti1 counts that element's sites, in the structure's order.", "Our list of phases has no other structure of this formula, so none was compared.", "This is the lowest state found from two collinear starts."], "values": {"formation_energy_eV_per_atom": -1.088, "energy_above_hull_meV_per_atom": 1, "cohesive_energy_eV_per_atom": 5.69, "band_gap_eV": 0.0, "states_at_fermi_level_per_eV_per_atom": 0.44, "unenhanced_sommerfeld_coefficient_mJ_per_K2_per_mol_of_atoms": 1.05, "density_g_per_cm3": 5.59, "volume_Å3_per_atom": 13.26, "magnetic_order": "none", "dimensions_of_bonding": 3, "is_polar": false, "nearest_neighbours_Å": {"Ti–N": 2.09, "Ti–C": 2.1, "Ti–Ga": 2.78}, "neighbours": {"Ti1": "3 C at 2.10 Å, 3 Ga at 2.80 Å and 9 Ti (3 at 2.89 and 6 at 3.04 Å)", "Ti2": "3 N at 2.09 Å, 3 Ga at 2.78 Å and 9 Ti (3 at 2.85 and 6 at 3.04 Å)", "Ga": "6 Ti (3 at 2.78 and 3 at 2.80 Å) and 6 Ga at 3.04 Å [anticuboctahedron]", "C": "6 Ti at 2.10 Å [CTi₆ octahedron]", "N": "6 Ti at 2.09 Å [NTi₆ octahedron, angles 86 to 94°]"}, "lowest_mixture_of_other_formulas": [{"formula": "Ti2GaC", "space_group": "P6_3/mmc", "share_of_atoms": 0.5, "formation_energy_eV_per_atom": -0.852, "structure_is_from": "the Materials Project"}, {"formula": "Ti2GaN", "space_group": "P6_3/mmc", "share_of_atoms": 0.5, "formation_energy_eV_per_atom": -1.325, "structure_is_from": "the Materials Project"}], "energy_above_that_mixture_meV_per_atom": 1}, "structure": {"cell": {"a": 3.043, "c": 13.229}, "sites": [["Ti", "2d", "1/3", "2/3", 0.0868], ["Ti", "2d", "1/3", "2/3", 0.4151], ["Ga", "2d", "1/3", "2/3", 0.7482], ["C", "1a", 0, 0, 0], ["N", "1b", 0, 0, 0.5]], "relaxed_in": "r²SCAN", "before_relaxation": {"source": "a calculated one, made by putting other elements into a structure from the Materials Project or the Crystallography Open Database and relaxing it with the learned potential PET-OMat", "space_group": "P-3m1", "cell": {"a": 3.052, "c": 13.38}, "sites": [["Ti", "2d", "1/3", "2/3", 0.0861], ["Ti", "2d", "1/3", "2/3", 0.4152], ["Ga", "2d", "1/3", "2/3", 0.7483], ["C", "1a", 0, 0, 0], ["N", "1b", 0, 0, 0.5]]}}, "notes_on_the_results": {"notes": ["Through its 3 C, Ti1 shares edges with 3 Ti, and corners with 9 Ti (Ti–C–Ti 93 to 180°). Through its 3 N, Ti2 shares edges with 3 Ti, and corners with 9 Ti (Ti–N–Ti 94 to 180°). That count leaves out Ga.", "The formation energy is relative to ω-Ti (lower in r²SCAN than its usual form), α-Ga, graphite and N₂ molecules."]}, "run_times": {"relaxation_and_ground_state": ["The learned potential PET-MAD, first guess at the structure, which DFT may not use (8 atoms): 18 s on 4 vCPUs (AMD EPYC).", "r²SCAN single point, 5 runs (8 atoms): from 7 s (432 k-points, light settings) to 13 s (432 k-points, spin-polarised, light settings) on 4 vCPUs (AMD EPYC), summing to 52 s.", "r²SCAN single point (8 atoms, 972 k-points, spin-polarised): 8 s on 16 vCPUs (AMD EPYC).", "r²SCAN relaxation, 5 runs (8 atoms): from 7 s (432 k-points, 5 steps) to 38 s (972 k-points, spin-polarised, 10 steps) on 16 vCPUs (AMD EPYC), summing to 95 s.", "r²SCAN single point with band energies (8 atoms, 441 k-points, bands at 259 k-points): 8 s on 16 vCPUs (AMD EPYC).", "Together these used 34 vCPU-minutes."]}}